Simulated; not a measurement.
{"formula": "AlN", "space_group": "F-43m", "property": "the optical frequencies, with the atoms that move in each", "method": {"name": "lattice dynamics at Γ, starting from the crystal as relaxed in r²SCAN-L", "program": "VASP 6.6.1", "run_in": "r²SCAN-L", "as_run": ["VASP calculated the vibrations at Γ from displacements in r²SCAN-L, for the relaxed crystal."], "in_general": "The harmonic frequencies at the zone centre of the primitive cell are calculated in the ground state's own method and magnetic order, for a metal or an insulator. They leave out the longitudinal shift, anharmonicity and the rest of the zone, so they can't show that a crystal is stable. Against 15 or more crystals' measurements, r²SCAN's and HSE06's highest frequency was typically 2 or 3% off, more if soft. Our DFT code gives the force constants, or VASP the forces on displaced atoms, from which our own scripts take them. The scripts impose the crystal's symmetry and the acoustic sum rule, and find the modes."}, "notes": ["VASP calculated the vibrations at Γ from displacements in r²SCAN-L, for the relaxed crystal."], "values": {"lowest_optical_vibration_at_Γ_in_cm⁻¹": 662, "highest_vibration_at_Γ_without_the_longitudinal_shift_in_cm⁻¹": 662}, "structure": {"cell": {"a": 4.366}, "sites": [["Al", "4a", 0, 0, 0], ["N", "4c", 0.25, 0.25, 0.25]], "relaxed_in": "r²SCAN-L", "starting_structure": "a calculated one from the Materials Cloud three-dimensional crystals database, as copied in the data set Massive Atomic Diversity"}, "notes_on_the_results": {"notes": ["Optical vibrations at Γ in cm⁻¹: 662 (×3). Its kinetic energy is 66% N and 34% Al. In a polar crystal these are the transverse frequencies.", "Each element's frequency in cm⁻¹, if one of its atoms moved in every primitive cell, all in step, with the other atoms held, as a root mean square over sites and directions: Al 387 and N 537. That leaves out the forces between an atom and its own copies, the nearest 3.1 Å away, so an atom that moved alone could be far faster. The root mean square of all the frequencies at Γ, with the three acoustic ones as zero, is 468 cm⁻¹."]}, "run_times": {"this_calculation": ["VASP, r²SCAN-L forces in one displaced cell for Γ phonons, 4 runs (2 atoms, 432 k-points): 17 to 23 s each on 16 vCPUs, summing to 76 s."]}}